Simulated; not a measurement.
{"formula": "CsOsO3N", "space_group": "Pnma", "property": "elastic stiffness", "method": {"name": "r²SCAN, from the stresses under strains of about 1% with the atoms relaxed, at 0 K", "program": "dft", "known_error": "In our tests of r²SCAN on semiconductors and insulators without moments, the bulk modulus was typically 6% from the measured one (167 crystals), and the shear modulus 4%, mostly too high (57)."}, "notes": ["The constants are the independent ones, in Voigt's notation, with x along a and y in the plane of a and b.", "The first three moduli are a polycrystal's, as Hill's means of Reuss's and Voigt's bounds, and they give the sound speeds and the Debye temperature. The hydrostatic bulk modulus is a single crystal's, in the limit of zero pressure. The minimum conductivity is Cahill's estimate of what vibrations alone would carry in the same solid fully disordered, at high temperature, and isn't the crystal's.", "An elastically stable crystal can still have unstable vibrations.", "The values leave out spin–orbit coupling.", "The remaining notes are on the crystal's structure and ground state.", "The gap in r²SCAN is typically 20 to 30% too narrow, by our tests."], "caution": "Some of these results are doubtful; see the notes after them.", "values": {"bulk_modulus_GPa": 17.5, "shear_modulus_GPa": 4.8, "young_modulus_GPa": 13.1, "poisson_ratio": 0.37, "elastically_stable": true, "elastic_constants_GPa": {"C11": 28.7, "C12": 15.4, "C13": 8.2, "C22": 27.6, "C23": 11.0, "C33": 31.8, "C44": 0.5, "C55": 8.0, "C66": 10.8}, "density_g_per_cm3": 5.16, "hydrostatic_bulk_modulus_GPa": 17.5, "bulk_modulus_bounds_GPa": [17.5, 17.5], "shear_modulus_bounds_GPa": [2.1, 7.4], "universal_anisotropy_index": 13, "bulk_over_shear_modulus": 3.66, "young_moduli_along_x_y_z_GPa": [20.0, 17.9, 27.2], "linear_compressibilities_along_x_y_z_per_TPa": [19.9, 17.0, 20.4], "longitudinal_sound_speed_km_per_s": 2.15, "transverse_sound_speed_km_per_s": 0.96, "mean_sound_speed_km_per_s": 1.08, "debye_temperature_K": 118, "minimum_lattice_thermal_conductivity_W_per_m_K": 0.3}, "structure": {"cell": {"a": 8.431, "b": 7.274, "c": 8.076}, "sites": [["Cs", "4c", 0.1343, 0.25, 0.1568], ["Os", "4c", 0.1219, 0.25, 0.6601], ["O", "4c", 0.4655, 0.25, 0.9807], ["O", "8d", 0.12, 0.0537, 0.7837], ["N", "4c", 0.2918, 0.25, 0.5519]], "relaxed_in": "r²SCAN", "starting_structure": "a measured one from the Crystallography Open Database"}, "ground_state": {"method": "r²SCAN", "program": "dft", "energy_above_hull_meV_per_atom": 112, "magnetic_order": "none"}, "notes_on_the_results": {"notes": ["The crystal is so anisotropic that its polycrystal's shear modulus, and what follows from that, is only a rough guide.", "Its softest strain costs so little that a small error could make it unstable, so the shear modulus, and all that follows from that, is rough."]}, "run_times": {"this_property": ["r²SCAN relaxation in a fixed cell for the elastic constants (24 atoms, 36 k-points, 6 steps): 4 s on one H100 GPU.", "r²SCAN relaxation in a fixed cell for the elastic constants, 3 runs (24 atoms, 36 k-points): from 15 s (1 step) to 61 s (8 steps) on 4 vCPUs (Intel Xeon 6975P-C), summing to 2.1 min.", "r²SCAN relaxation in a fixed cell for the elastic constants, 3 runs (24 atoms, 36 k-points): from 16 s (5 steps) to 36 s (8 steps) on 16 vCPUs, summing to 71 s.", "Together these used 27 vCPU-minutes and 4 s of an H100."]}}